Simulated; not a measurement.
{"subject": "A step of wet etching: the Si–Ge bond of SiH₂(GeH₃)–GeH₃, attacked in water by H₂O₂ with H₃O⁺, as an oxidant, with 3 further water molecules", "context": "The cluster is a free molecule that stands for one site of SiGe, with no lattice to hold it. The etchant is met in acid peroxide baths. Clusters and etchants are crossed systematically, so this needn't be a workable etch, and one step's rate isn't a film's etch rate.", "cluster_smiles": "[GeH3][SiH2:1][GeH3:2]", "etchant_smiles": "[OH:3][OH:4].[OH3+]", "numbered_atoms": "1 is the centre, 2 leaves it, and 3 or an atom like it attacks, and parts from 4. Protons on N, O, S and halogens are free to move, so the names are of the starting forms.", "total_charge": 1, "method": {"search": "A learned potential (OrbMol-v2), with a correction for the solvent that we fitted to DFT, searched at random for the complexes, intermediates and saddles, with protons passing directly or by way of the other molecules. It kept only paths on which the named etchant breaks the named bond, though a water may bind the centre too, and which leave the cluster's other bonds whole. So an attack by another of the molecules, on another bond or on a capping group may be faster. Most of that search ran on a quicker network that we taught to copy the potential, which then refined the lowest. All structures are closed shells, so no path by way of radicals, or of the solid's own electrons and holes, was searched.", "structures_and_vibrations": "B3LYP-D4 in PySCF, in a C-PCM continuum of water with SMD's radii (but at least 2 Å for metals), then converged the lowest candidates, followed each saddle downhill to both its ends by relaxations in short steps, and gave the vibrations, by differences of its forces. Its basis is def2-SVP on H to F, and def2-TZVP on heavier atoms without the main groups' f functions, with diffuse functions on N, chalcogens and halogens. Every structure, vibration and energy here is from DFT or beyond. ", "energies": "Final energies are single points by PySCF, in the def2-TZVPD basis with density fitting, in SMD's continuum of water at 25 °C, with SMD18's radii for Br and I and at least 2 Å for each metal. Elements past Kr have def2's scalar-relativistic core potentials, and there is no other relativity, no spin–orbit coupling and no counterpoise correction. The second continuum is C-PCM, with 1.2 times the van der Waals radii (1.32 Å for H, and at least 2.4 Å for metals) and no surface tensions. The values in a vacuum are on the same structures. There most ions with two or more negative charges don't bind their last electrons, which only the basis holds in. CCSD(T) is a composite estimate of its basis limit in a vacuum, with ωB97M-V's solvation energy added: Hartree–Fock in quadruple zeta, MP2's correlation extrapolated from triple and quadruple zeta (both by PySCF), and Psi4's DLPNO-CCSD(T) less its local MP2 in triple zeta, with its normal cut-offs, but for a tight one on pairs and looser ones on triples. The bases are jun-cc-pV(n+d)Z for H, B to F and Al to Cl, cc-pwCVnZ for the d block, and aug-cc-pwCVnZ less its highest diffuse shell for the heavier p block, with core potentials from Cu on. The d block's outer cores and the heavier p block's d shells are correlated, and other cores are frozen. On 14 small reactions of ours, the local approximation was 0.014 eV (0.6% of their mean size) from canonical CCSD(T) on average, and at most 0.04 eV (3%), and bound every complex a little too weakly.", "charges_and_bond_orders": "Charges, Wiberg's bond orders (both in intrinsic atomic orbitals) and frontier levels are ωB97M-V's in SMD. Atoms are numbered by their lines in that point's own structure, and angles are in degrees.", "free_energies": "A free energy adds to each method's energy the zero-point and thermal terms of a rigid rotor and harmonic oscillator, with Grimme's free-rotor entropy for soft modes, at 1 mol/L. Each state is the lowest arrangement that was found for it, with no symmetry number or entropy of conformers, so values are for one bond. Changes of conformer and of hydrogen bonds, the moves of protons away from an intermediate's centre or within the reactants' and products' complexes, and a metal's uptake of water are all taken to be fast.", "barriers_and_rates": "The barrier is the largest rise in free energy along the path, from the separate reactants, their complex, or any intermediate that is reached before that rise's top. B3LYP-D4, with estimated thermal terms, judges which minima off the path are so reached. But where such a minimum seemed deep enough to raise the barrier, and its way in lay within about 30 kJ/mol of that top, ωB97M-V at 25 °C settles it for all methods. Every method's barrier is along the path that is lowest by ωB97M-V, which needn't be its own lowest. Rates are Eyring's, with no tunnelling or recrossing. The continuum is that of pure water at 25 °C at every temperature, which is a rough stand-in for a hot or concentrated bath, and its own entropy is counted in the energy. Bringing molecules together costs a gas's entropy here, so a barrier from the separate reactants probably grows too fast with temperature, by roughly 15 kJ/mol in 100 K, and these rates give no reliable activation energy."}, "known_errors": "These calculations missed their check against measurements, in every method. On 31 measured rates of molecules in water, ωB97M-V's barriers are 13 kJ/mol (17%) off on average, which is over a hundredfold in rate. It orders 49 of 53 clearly different pairs of molecules' rates rightly, but its differences are about as far off as the measured ones are large. Against 19 etch rates of Si, Ge and their compounds, each taken as one site's barrier, it's 27 kJ/mol (30%) off, and orders only 16 of 21 clear pairs rightly, so it doesn't predict selectivities. Its 22 activation energies are 30 kJ/mol (51%) too low on average. No molecule tested an oxidation, fluoride's attack on Si, or any bond of Si or Ge but Si–O, and nothing tested HfO₂, ZrO₂, a low-k film or any III–V compound but AlN. For bonds of Ge, ωB97M-V rightly makes SiGe slower than Si in TMAH, but with a barrier 40 kJ/mol (46%) too high. That of Ge in H₂O₂ is 57 (83%) too high, which wrongly makes it slower than Si there, though it really etches far faster. In our oxidations by peroxides, ωB97M-V is on average 14 kJ/mol (about 12% of the barrier) above CCSD(T) at 100 highest saddles whose O–O is over 1.7 Å, by up to 49, but on average level with it at 292 shorter ones. So a barrier with a long O–O is probably too high, and its choice between two mechanisms with unlike O–O lengths is unreliable. The products' complex is the lowest oxidised form that was found, which may lie further steps beyond the last saddle. In our own tests, three new searches in place of the one, with an earlier and less thorough way of following them up, moved 102 barriers by 4 kJ/mol (6%) on average, 13 of them by over 10, and by at most 26. Converging and vibrating the structures again in a triple-zeta basis on every atom moved 21 smaller cases' barriers by 1.2 kJ/mol (1.4%) on average, and by at most 4. The forces leave out the grid's response. Adding it, on a finer grid, moved 34 structures' free energies by 0.3 kJ/mol on average (0.4% of a typical barrier), and by at most 3.", "separate_reactants": {"about": "The zero of every level is the cluster alone at 1 mol/L, and the etchant together with its waters at 1 mol/L, each in the continuum. That leaves out the coming together of H₂O₂ and H₃O⁺ from a dilute bath, whose free energy is +17 kJ/mol by ωB97M-V at 1 mol/L, from three waters round each. The etchant's waters are arranged as in a further search, for forms with fewer hydrogen bonds, whose softer vibrations lower the free energy. ", "cluster": {"centre": "Si2", "centre's_charge": 0.28, "centre's_neighbours": [{"atoms": "Si2–Ge3", "group": "GeH₃, which leaves", "length_ang": 2.39, "bond_order": 1.0, "charge": 0.23}, {"atoms": "Si2–Ge1", "group": "GeH₃", "length_ang": 2.391, "bond_order": 1.0, "charge": 0.23, "angle_from_the_leaving_atom": 111}, {"atoms": "Si2–H7", "group": "H", "length_ang": 1.488, "bond_order": 0.96, "charge": -0.12, "angle_from_the_leaving_atom": 110}, {"atoms": "Si2–H8", "group": "H", "length_ang": 1.488, "bond_order": 0.96, "charge": -0.12, "angle_from_the_leaving_atom": 109}], "highest_filled_eV": -9.557, "lowest_empty_eV": 1.316}, "etchant_with_its_waters": {"molecules": "H₂O₂ + H₃O⁺ + 3 H₂O", "highest_filled_eV": -10.837, "imaginary_modes_counted_as_real_per_cm": ["13i"]}}, "mechanism": "oxidation in one step", "lowest_path_found": [{"point": "the reactants' complex", "molecules": "Ge₂SiH₈ + H₂O₂ + H₃O⁺ + 3 H₂O", "free_energy_at_25_C_kJ_per_mol": {"ωB97M-V": 28.1, "PBE0-D3(BJ)": 22.5, "r²SCAN-D4": 27.1, "LC-ωPBE-D3(BJ)": 25.9, "ωB97M-V in C-PCM": 40.4}, "energy_without_thermal_terms_by_ωB97M-V_kJ_per_mol": -26.2, "centre": "Si2", "centre's_charge": 0.28, "centre's_neighbours": [{"atoms": "Si2–Ge3", "group": "GeH₃, which leaves", "length_ang": 2.389, "bond_order": 1.0, "charge": 0.25}, {"atoms": "Si2–Ge1", "group": "GeH₃", "length_ang": 2.39, "bond_order": 1.0, "charge": 0.23, "angle_from_the_leaving_atom": 111}, {"atoms": "Si2–H13", "group": "H", "length_ang": 1.484, "bond_order": 0.96, "charge": -0.12, "angle_from_the_leaving_atom": 109}, {"atoms": "Si2–H14", "group": "H", "length_ang": 1.488, "bond_order": 0.96, "charge": -0.11, "angle_from_the_leaving_atom": 109}], "imaginary_modes_counted_as_real_per_cm": ["17i", "3i"]}, {"point": "saddle 1", "what": "Between the two ends of its descents, Si2–O5 forms, Ge3–O5 forms, Si2–Ge3 breaks, O4–O5 breaks, H21 moves from O6 to O4 and H25 moves from O5 to O8.", "unstable_mode_per_cm": "422i", "that_mode_mostly_changes": ["O4–O5", "Ge3–O5", "Si2–O5"], "free_energy_at_25_C_kJ_per_mol": {"ωB97M-V": 138.3, "PBE0-D3(BJ)": 127.6, "r²SCAN-D4": 101.3, "LC-ωPBE-D3(BJ)": 158.0, "ωB97M-V in C-PCM": 145.5}, "energy_without_thermal_terms_by_ωB97M-V_kJ_per_mol": 83.3, "centre": "Si2", "centre's_charge": 0.56, "centre's_neighbours": [{"atoms": "Si2–Ge3", "group": "GeH₃, which leaves", "length_ang": 2.462, "bond_order": 0.82, "charge": 0.19}, {"atoms": "Si2–Ge1", "group": "GeH₃", "length_ang": 2.491, "bond_order": 0.81, "charge": 0.07, "angle_from_the_leaving_atom": 92}, {"atoms": "Si2–O5", "group": "O(O)", "length_ang": 1.902, "bond_order": 0.37, "charge": -0.5, "hydrogen_bonds_accepted": 1, "angle_from_the_leaving_atom": 76}, {"atoms": "Si2–H13", "group": "H", "length_ang": 1.491, "bond_order": 0.91, "charge": -0.17, "angle_from_the_leaving_atom": 123}, {"atoms": "Si2–H14", "group": "H", "length_ang": 1.489, "bond_order": 0.91, "charge": -0.16, "angle_from_the_leaving_atom": 121}], "other_changing_bonds": [{"atoms": "Ge3–O5", "length_ang": 2.716, "bond_order": 0.11}, {"atoms": "O4–O5", "length_ang": 1.578, "bond_order": 0.84}, {"atoms": "O4–H21", "length_ang": 1.072, "bond_order": 0.57}, {"atoms": "O5–H25", "length_ang": 1.562, "bond_order": 0.17}, {"atoms": "O6–H21", "length_ang": 1.412, "bond_order": 0.26}, {"atoms": "O8–H25", "length_ang": 1.03, "bond_order": 0.65}]}, {"point": "the products' complex", "molecules": "Ge₂SiH₈O + H₃O⁺ + 4 H₂O", "free_energy_at_25_C_kJ_per_mol": {"ωB97M-V": -404.6, "PBE0-D3(BJ)": -391.4, "r²SCAN-D4": -398.9, "LC-ωPBE-D3(BJ)": -402.3, "ωB97M-V in C-PCM": -395.3}, "energy_without_thermal_terms_by_ωB97M-V_kJ_per_mol": -464.6, "centre": "Si2", "centre's_charge": 0.87, "centre's_neighbours": [{"atoms": "Si2–Ge3", "group": "GeH₃(O), which leaves", "length_ang": 3.186, "bond_order": 0, "charge": 0.82}, {"atoms": "Si2–Ge1", "group": "GeH₃", "length_ang": 2.393, "bond_order": 0.96, "charge": 0.18}, {"atoms": "Si2–O4", "group": "O(Ge)", "length_ang": 1.664, "bond_order": 0.73, "charge": -0.94, "hydrogen_bonds_accepted": 1}, {"atoms": "Si2–H13", "group": "H", "length_ang": 1.488, "bond_order": 0.91, "charge": -0.16}, {"atoms": "Si2–H14", "group": "H", "length_ang": 1.483, "bond_order": 0.93, "charge": -0.15}]}], "barrier": {"at_25_C_kJ_per_mol": {"ωB97M-V": 138.3, "PBE0-D3(BJ)": 127.6, "r²SCAN-D4": 101.3, "LC-ωPBE-D3(BJ)": 158.0, "ωB97M-V in C-PCM": 145.5}, "range_over_the_methods_kJ_per_mol": 56.7, "that_range_as_percent_of_ωB97M-V's_barrier": 41, "by_ωB97M-V_it_runs": "from the separate reactants to saddle 1", "its_parts_by_ωB97M-V_kJ_per_mol": {"energy_in_a_vacuum": 123.7, "the_continuum": -40.3, "zero_point_energy": 0.1, "thermal_enthalpy": -1.1, "minus_T_times_entropy": 56.0}, "the_same_rise_by_the_structures'_B3LYP-D4_kJ_per_mol": 131.5}, "rates": [{"celsius": 25, "barrier_by_ωB97M-V_kJ_per_mol": 138.3, "log10_of_the_rate_per_second_with_1_mol_per_L_of_etchant_with_its_parts_together": {"ωB97M-V": -11.4, "PBE0-D3(BJ)": -9.6, "r²SCAN-D4": -5.0, "LC-ωPBE-D3(BJ)": -14.9, "ωB97M-V in C-PCM": -12.7}}, {"celsius": 80, "barrier_by_ωB97M-V_kJ_per_mol": 148.8, "log10_of_the_rate_per_second_with_1_mol_per_L_of_etchant_with_its_parts_together": {"ωB97M-V": -9.1, "PBE0-D3(BJ)": -7.6, "r²SCAN-D4": -3.7, "LC-ωPBE-D3(BJ)": -12.1, "ωB97M-V in C-PCM": -10.2}}], "net_reaction": {"about": "That bond's reaction with the neutral reagent, between separate molecules in the continuum with no explicit water, each at 1 mol/L but for water, which is pure. The path's own products may differ from these, as by taking up water. Against eight measured equilibria, ωB97M-V's net reactions are 28 kJ/mol (109%) too favourable for the four in which HF replaces a borate's OH, and 6 (47%) off on average for the rest.", "smiles": "OO + [GeH3][SiH2][GeH3] >> O + [GeH3][O][SiH2][GeH3]", "free_energy_at_25_C_kJ_per_mol": {"ωB97M-V": -418.2, "PBE0-D3(BJ)": -396.6, "r²SCAN-D4": -407.6, "LC-ωPBE-D3(BJ)": -411.7, "CCSD(T)": -424.5, "ωB97M-V in C-PCM": -415.4}, "energy_without_thermal_terms_by_ωB97M-V_kJ_per_mol": -431.8}, "starts_in_the_search": 7545, "series": ["Si–GeH₃, with H or GeH₃ on the centre, in which what changes is the number of GeH₃ groups on the centre", "Si(GeH₃)–GeH₃, with H or OH on the centre, in which what changes is the number of OH groups on the centre", "Si(GeH₃)–GeH₃, with H or F on the centre, in which what changes is the number of F groups on the centre", "MH₂ with two M′H₃ groups, one of which leaves, in which what changes is the elements M and M′", "SiH₂(GeH₃)–GeH₃ with each etchant"], "structures_ang": {"the separate cluster": ["Ge -1.961 -0.333 0.190", "Si 0.163 0.576 0.803", "Ge 1.845 -0.081 -0.761", "H -2.370 0.162 -1.212", "H -1.897 -1.874 0.157", "H -3.062 0.081 1.189", "H 0.534 0.108 2.167", "H 0.075 2.062 0.844", "H 1.973 -1.617 -0.805", "H 3.225 0.506 -0.394", "H 1.476 0.410 -2.177"], "the reactants' complex": ["Ge -0.318 2.552 -0.743", "Si -1.155 1.292 1.107", "Ge -3.327 0.415 0.635", "O -0.990 -1.571 -1.977", "O -1.134 -2.766 -1.195", "O 0.472 -2.482 1.031", "O 2.455 -0.993 0.190", "O 1.572 -0.554 -2.141", "O 2.722 1.209 1.510", "H 1.158 2.956 -0.531", "H -0.404 1.734 -2.048", "H -1.142 3.842 -0.931", "H -0.229 0.174 1.415", "H -1.226 2.168 2.308", "H -4.338 1.553 0.390", "H -3.294 -0.459 -0.640", "H -3.850 -0.465 1.790", "H 2.553 -0.123 0.718", "H -0.544 -2.608 -0.412", "H 0.738 -3.362 1.347", "H -1.703 -0.993 -1.643", "H -0.033 -2.087 1.762", "H 2.128 -0.765 -0.771", "H 1.720 -1.551 0.603", "H 0.644 -0.886 -2.098", "H 1.492 0.394 -2.335", "H 2.375 1.952 0.988", "H 3.655 1.427 1.669"], "saddle 1": ["Ge 1.178 -2.710 -3.417", "Si 0.315 -0.947 -1.885", "Ge -0.550 -2.634 -0.314", "O -0.517 1.641 -0.679", "O -0.466 0.076 -0.485", "O -2.272 2.188 0.989", "O 1.764 2.271 0.524", "O 0.686 0.212 1.810", "O -1.191 1.156 3.322", "H 2.372 -3.546 -2.864", "H 1.724 -2.106 -4.751", "H 0.152 -3.787 -3.884", "H 1.637 -0.277 -1.720", "H -0.568 -0.302 -2.897", "H 0.585 -3.666 -0.114", "H -1.696 -3.345 -1.070", "H -1.082 -2.258 1.087", "H 0.367 1.962 -0.310", "H -0.016 0.553 2.467", "H -1.956 1.888 1.875", "H -1.269 1.917 0.033", "H -2.440 3.141 1.072", "H 1.836 3.163 0.902", "H 2.586 2.126 0.027", "H 0.188 0.010 0.932", "H 1.255 0.994 1.555", "H -0.899 1.787 4.001", "H -1.724 0.493 3.793"], "the products' complex": ["Ge -1.935 -2.240 -1.078", "Si -2.109 -0.573 0.629", "Ge 0.434 -1.540 2.287", "O -0.663 -0.337 1.418", "O -0.483 3.100 -0.769", "O 2.799 1.300 0.561", "O -0.101 1.056 -2.474", "O 1.843 -0.517 -1.246", "O 0.467 2.010 1.311", "H -1.476 -3.588 -0.484", "H -0.935 -1.837 -2.179", "H -3.316 -2.454 -1.734", "H -3.147 -0.985 1.613", "H -2.492 0.741 0.057", "H 1.061 -2.404 1.186", "H -0.482 -2.336 3.226", "H 1.437 -0.639 3.009", "H 0.055 2.493 0.486", "H -1.431 3.287 -0.682", "H 3.301 0.859 1.264", "H 1.438 1.763 1.056", "H 2.562 0.588 -0.085", "H 0.578 0.474 -2.059", "H -0.872 0.481 -2.597", "H 1.426 -1.271 -0.796", "H 2.466 -0.915 -1.875", "H -0.412 2.361 -1.436", "H -0.015 1.123 1.389"]}, "run_times": ["search by a learned potential (OrbMol-v2) plus a model of solvation (28 atoms): 869 s on 32 vCPUs (AMD EPYC).", "convergence of saddles, with the descents to their ends, by B3LYP-D4 in C-PCM water, in PySCF (28 atoms): 1,167 s on 8 vCPUs (AMD EPYC).", "relaxation of the lowest candidates by B3LYP-D4 in C-PCM water, in PySCF, 2 runs (28 atoms): 571 to 859 s each on 8 vCPUs (AMD EPYC, Intel Xeon).", "vibrations by B3LYP-D4 in C-PCM water, in PySCF, 4 runs (17 to 28 atoms): 222 to 1,402 s each on 16 vCPUs (AMD EPYC, Intel Xeon).", "search by a learned potential (OrbMol-v2) plus a model of solvation, 3 runs (11 to 17 atoms): 15 to 549 s each on 16 vCPUs (AMD EPYC, Intel Xeon).", "relaxation of the lowest candidates by B3LYP-D4 in C-PCM water, in PySCF, 5 runs (3 to 17 atoms): 17 to 216 s each on 4 vCPUs (AMD EPYC).", "vibrations by B3LYP-D4 in C-PCM water, in PySCF, 4 runs (3 to 12 atoms): 7 to 320 s each on 4 vCPUs (AMD EPYC).", "search by a learned potential (OrbMol-v2) plus a model of solvation, 2 runs (3 to 4 atoms): 10 to 60 s each on 4 vCPUs (AMD EPYC).", "def2-TZVPD single points in PySCF, in four functionals in SMD water, and in ωB97M-V also in C-PCM and a vacuum, 8 runs (3 to 28 atoms): 18 to 1,193 s each on 4 vCPUs (AMD EPYC, Intel Xeon)."]}